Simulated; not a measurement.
{"fragment": "H", "formula": "H", "covered_by": "Si*, 18 in the cell, or 14.5 a nm²", "face": "tetragonal MoSi₂(112)", "about": "Part of a network of reactions for the thermal atomic layer deposition of MoSi2 on itself. The slab was cut from the crystal at rev-vdW-DF2's lattice (a = 3.215, c = 7.867 Å), and is 8.3 Å thick, with its lowest 57% of atoms held and Si outermost. In rev-vdW-DF2 it had the lowest surface energy of 19 endings of 9 low-index faces that aren't polar, each in its smallest cell, at chemical potentials midway between those of the film's equilibria with its two neighbouring solids. In rev-vdW-DF2's tests of this slab with Cl, CO and an adatom, a finer k-mesh than the energies' moved an energy of adsorption by up to 0.02 eV (1.8%), a wider cell (where the site was the same) by 0.03 eV (2.3%), and more held layers by 0.09 eV (7.4%), where the percentages are of those energies' mean size. Its outer atoms shift off their symmetric places, in patterns that lie within 0.02 eV a cell of one another. The film is taken to be this form of the crystal, though it may grow in another, or be amorphous.", "method": "Plane-wave PAW DFT in our DFT code. rev-vdW-DF2 made the structures and vibrations, from starts that learned potentials proposed, and r²SCAN+rVV10, optB88-vdW and RPBE are single points on those structures. optB88-vdW is close kin to rev-vdW-DF2, so their agreement shows little. RPBE has no dispersion, so it binds large fragments too weakly, to the slab and to each other. A star marks what is adsorbed. Energies are electronic, with no zero-point energy unless they say so. PET-MAD ran with D3 dispersion. The slab is Mo24Si60, with its lowest 48 atoms held, in a cell of 1.24 nm² by 27.5 Å, with a dipole correction. Its k-mesh is 2×2 shifted for structures and 3×3 for energies, which are extrapolated from a Gaussian smearing of 0.2 eV. Each energy had a search for lower electronic states. rev-vdW-DF2's also tested for a magnet, and the other methods have spin only where it found one. In a bond or a structure the slab's atoms are marked (s) and the layer's (l), and z is from the slab's highest atom under the layer alone. Atoms count as bonded within 1.22 times the sum of their covalent radii plus 0.1 Å, and hollows of different stacking aren't told apart. Wavenumbers are with the slab held still, so by the reduced mass the stretch of a bond to one of its atoms is too low, by up to about half where that atom is much the lighter. The layer is held still too, so the stretch of a heavy atom's bond to one of its light atoms can be several times too low. The layer serves as the surface. Its atoms stay near their places in the lowest arrangement found in which all touch the slab, and none of the slab's moves by over about 1.8 Å. Each energy is taken against that layer alone. Whatever the equation names is added to the whole layer. Whether such a layer would form, or last at a process's temperature, isn't tested here.", "the_layer_alone_in_rev-vdW-DF2": {"copies_by_their_bonds": {"Si to 1 Si": 10, "Si to 1 Mo and 3 Si": 5, "Si to 1 Mo and 2 Si": 1, "Si to 2 Mo and 4 Si": 1, "Si to 1 Mo and 4 Si": 1}, "contacts_of_bonding_length_between_copies": {"Si–Si": 28}, "it_rebuilds_the_face": "It moves atoms of the slab by up to about 1.4 Å."}, "known_errors": ["Against 9 binding energies of H, O and small molecules on Ru, Rh and Ir, derived from measurements, the mean absolute error was 0.33 eV (29% of the mean size) in rev-vdW-DF2, 0.49 (43%) in r²SCAN+rVV10, 0.33 (29%) in optB88-vdW and 0.29 (25%) in RPBE. In rev-vdW-DF2, all of them were too strong. RPBE's error is mostly that of NH₃ and two alkanes, which it binds too weakly or not at all. In rev-vdW-DF2, 7 differences between them of over 0.2 eV (0.61 on average) were 25% off, and 100% had the right sign. So rev-vdW-DF2 missed our pass mark (0.2 eV and 25%, with differences under 50% off and 85% right in sign). Trends between faces are barely tested. No measured case had a halogen, a precursor or a large ligand, or was on Mo or a compound.", "That check is of clean faces. Among spectators only two values were checked, water's binding among O on Ru and CO's barrier to burning among O on Rh (with 0.44 of a layer, against the measured 0.5), and the mean absolute error was 0.18 eV (20% of the mean size) in rev-vdW-DF2, 0.33 (37%) in r²SCAN+rVV10, 0.18 (21%) in optB88-vdW and 0.27 (30%) in RPBE. These are too few for a pass.", "A lower arrangement may exist. A fragment that is no step's reactant has seldom had such a start.", "Of 161 random states and tops on covered faces, a search twice as long from another seed found one lower by over 0.1 eV for 29 (18%), by 1.12 eV at most, and only a higher one for 25. It found one for 1 of the 2 that had none.", "In 14 random cases with no spin in the narrower cells, VASP's r²SCAN+rVV10 gave the saddles' heights over their two ends within 0.008 eV of this program's on average (1.0% of their mean size), and 0.04 eV at worst."], "search": "The learned potential PET-MAD relaxed 32 starts. Another learned potential relaxed the lowest again, with more starts. DFT relaxed 2 of the proposed structures.", "reaction": "0.5 H2(g) → H*", "its_energy_eV": {"covered": {"rev-vdW-DF2": -0.67, "r²SCAN+rVV10": -0.77, "optB88-vdW": -0.77, "RPBE": -0.64, "range": "0.13 eV, 18% of their mean size (0.10 eV without RPBE)", "signs": "agree"}, "clean": {"rev-vdW-DF2": -0.52, "r²SCAN+rVV10": -0.62, "optB88-vdW": -0.54, "RPBE": -0.47}}, "rise_from_the_clean_face_eV": {"rev-vdW-DF2": -0.15, "r²SCAN+rVV10": -0.15, "optB88-vdW": -0.23, "RPBE": -0.17, "range": "0.08 eV, 46% of their mean size (0.08 eV without RPBE)", "signs": "agree"}, "in_rev-vdW-DF2": {"bonded": "H to 1 Si", "bonded_on_the_clean_face": "H to 1 Si", "bonds_to_the_slab_Å": {"H1–Si(l)": [1.5]}, "bader_charge_e": -0.63, "work_function_eV": {"the_layer_alone": 4.72, "with_it": 4.71}, "wavenumbers_cm-1": "541 577 2053", "structure_Å": "H1 0.00 0.00 4.57; Si(l) -0.06 -0.11 3.07"}, "doubts": ["Some of these results are doubtful; see the notes after them."], "notes_on_the_results": {"doubts": ["The layer itself may not last. In rev-vdW-DF2 a structure of it in which a copy rose out of contact with the slab lay 0.20 eV lower, and was set aside."]}, "run_times": ["a search for a fragment's layers with the learned potential PET-MAD (113 atoms): 2,237 s on 16 vCPUs (AMD EPYC).", "anneals by molecular dynamics, and relaxations with a learned potential, and not DFT (102 atoms): 100 s on one shared H100.", "relaxations with a learned potential, and not DFT, 2 runs (102 to 103 atoms): 2 to 7 s each on one shared H100.", "rev-vdW-DF2 relaxation of a slab in our DFT code, 7 runs (102 to 103 atoms): 55 to 154 s each on 16 vCPUs (AMD EPYC, Intel Xeon).", "rev-vdW-DF2 single point on a slab in our DFT code, with a search for lower electronic states, 4 runs (102 to 103 atoms): 35 to 634 s each on 16 vCPUs (AMD EPYC, Intel Xeon).", "a search for a fragment's poses with the learned potential PET-MAD (103 atoms): 83 s on 16 vCPUs (Intel Xeon).", "r²SCAN+rVV10 single point on a slab in our DFT code, with a search for lower electronic states, 2 runs (102 to 103 atoms): 107 to 112 s each on 16 vCPUs (AMD EPYC).", "optB88-vdW single point on a slab in our DFT code, with a search for lower electronic states, 2 runs (102 to 103 atoms): 73 to 81 s each on 16 vCPUs (Intel Xeon).", "RPBE single point on a slab in our DFT code, with a search for lower electronic states, 2 runs (102 to 103 atoms): 53 to 90 s each on 16 vCPUs (Intel Xeon).", "rev-vdW-DF2 force constants of an adsorbate by finite differences in our DFT code (103 atoms): 186 s on 16 vCPUs (Intel Xeon)."]}